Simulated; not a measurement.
{"formula": "Cs2CdSn3Se8", "space_group": "P2_12_12_1", "property": "a calculation that gave no result", "of": "relaxed structure and ground state", "method": {"name": "HSE06", "program": "VASP 6.6.1", "in_general": "The crystal is relaxed with density functional theory in VASP, a plane-wave PAW code, using HSE06, a hybrid functional with a quarter of exact exchange at short range, with spin. DFT starts from a learned potential's guess (PET-MAD or PET-OMat) where that lies near the starting structure, and from the starting structure too where the guess goes far. A few collinear magnetic orders are tried wherever a moment survives, and the relaxation keeps the starting symmetry unless such an order lowers it. All this is at 0 K, for perfectly ordered crystals, without zero-point energy, spin–orbit coupling, a Hubbard U or long-range dispersion forces. VASP gives the energies, forces and stresses, and our own optimiser moves the atoms and the cell, with the stress corrected for the finite cutoff."}, "notes": ["Its times may leave out other runs that it had begun."], "structure": {"relaxed_in": null, "starting_structure": "a measured one from the Crystallography Open Database", "before_relaxation": {"space_group": "P2_12_12_1", "cell": {"a": 7.934, "b": 12.734, "c": 18.539}, "sites": [["Cs", "4a", 0.2448, 0.1832, 0.1571], ["Cs", "4a", 0.2498, 0.8736, 0.0512], ["Cd", "4a", 0.0209, 0.9972, 0.3468], ["Sn", "4a", 0.01, 0.4796, 0.6529], ["Sn", "4a", 0.2336, 0.427, 0.9847], ["Sn", "4a", 0.2373, 0.4468, 0.3217], ["Se", "4a", 0.0069, 0.115, 0.9499], ["Se", "4a", 0.0128, 0.1049, 0.7381], ["Se", "4a", 0.0255, 0.8781, 0.2302], ["Se", "4a", 0.0344, 0.8698, 0.4599], ["Se", "4a", 0.2333, 0.6292, 0.1587], ["Se", "4a", 0.2357, 0.6217, 0.9516], ["Se", "4a", 0.2375, 0.8613, 0.8516], ["Se", "4a", 0.241, 0.6423, 0.3559]]}}, "notes_on_the_results": {"notes": ["The cell is over our size limit for HSE06 in VASP, which counts its volume, electrons and k-points."]}, "run_times": {"this_calculation": ["The learned potential PET-MAD, first guess at the structure, which DFT may not use (56 atoms): 19 s on 4 vCPUs (AMD EPYC).", "VASP, r²SCAN single point (56 atoms, 4 k-points, spin-polarised, light settings): 37 min on 16 vCPUs (Intel Xeon).", "The learned potential PET-OMat, finite-difference Hessian to precondition DFT's relaxation, 3 runs (56 atoms): 17 to 27 s each on 4 vCPUs, summing to 68 s.", "VASP, r²SCAN relaxation, 2 runs (56 atoms, 4 k-points): 53 min (3 steps) and 2.2 h (6 steps) on 16 vCPUs.", "VASP, r²SCAN relaxation (56 atoms, 12 k-points, 3 steps): 54 min on 32 vCPUs (AMD EPYC).", "Together these used 88 vCPU-hours."]}}